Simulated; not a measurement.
{"formula": "ScRu", "space_group": "Pm-3m", "property": "orbital make-up of the electronic states", "method": {"name": "r²SCAN, with Löwdin's projections of the states", "program": "our DFT code", "known_error": "In our tests on 61 crystals, our DFT code and VASP agreed within 0.05 eV on a centre and 1 point on a share nine times in ten, but another choice of orbitals often changes a share by 10 to 60% of itself, and typically moves a centre by 0.1 eV, or by 0.3 for an early metal's d and 0.7 for a metal's p."}, "notes": ["Our DFT code projects the states on free atoms' orbitals, made orthogonal by Löwdin's method, and our own script averages over energy, so counts and shares are approximate.", "A shell's centre is the mean energy of the middle 80% of its filled states, over all its element's atoms, and its marks are the means around their 10% and 90% points. Its count includes its share of the bonds, so a formally empty shell has one too.", "Energies are from the Fermi level, and states are counted down to −12 eV, or −17 for Sc 3d. A shell may have gaps between its marks, so its centre is a mean and needn't be a level. Weight in a distant band can pull a mark far out, and the centre too.", "Densities of states are of both spins, and are converged to about 5%, except beside narrow peaks and in dips. Those at the Fermi level are averaged over about 0.1 eV, so beside a steep edge they take in its tail.", "The rest of the states lies in shells that aren't named, such as most elements' outer s, or in no orbital, as between the atoms. Most metals' empty p shells aren't projected on, so their neighbours' counts and shares take in part of that weight.", "The d shell of Sc is wide enough to take in part of the neighbours' states, so its weight in the filled states and at the Fermi level can be too high."], "values": {"filled_shells": {"Sc 3d": {"electrons_per_atom": 1.8, "centre_eV": -1.8, "lower_mark_eV": -3.2, "upper_mark_eV": -0.4}, "Ru 4d": {"electrons_per_atom": 7.6, "centre_eV": -1.64, "lower_mark_eV": -3.0, "upper_mark_eV": -0.4}}, "states_at_the_fermi_level_per_eV_per_atom": 0.76, "mean_states_per_eV_per_atom_in_ranges_from_the_fermi_level": {"−1.5 to 0 eV": 1.51, "−0.3 to 0 eV": 1.22, "0 to 0.3 eV": 0.62, "0 to 1.5 eV": 0.33}, "shares_at_the_fermi_level_percent": {"Ru 4d": 55, "Sc 3d": 26, "the rest": 19}, "states_at_the_fermi_level_per_eV_per_atom_of_its_element": {"Sc 3d": 0.4, "Ru 4d": 0.84}}, "structure": {"cell": {"a": 3.193}, "sites": [["Sc", "1a", 0, 0, 0], ["Ru", "1b", 0.5, 0.5, 0.5]], "relaxed_in": "r²SCAN", "starting_structure": "a measured one from the Crystallography Open Database"}, "ground_state": {"method": "r²SCAN", "program": "our DFT code", "energy_above_hull_meV_per_atom": 0, "magnetic_order": "none"}, "notes_on_the_results": {"notes": ["Within 1.5 eV of the Fermi level the density of states, per eV and atom and averaged over about 0.1 eV, is highest (2.04) at −0.80 eV. Within 1.5 eV of the Fermi level it is lowest (0.12) at +1.35 eV."]}, "run_times": {"this_property": ["Our DFT code, r²SCAN single point with density of states (2 atoms, 11×11×11 k-mesh, 21×21×21 k-mesh for the density of states): 3 s on 4 vCPUs (AMD EPYC)."]}}